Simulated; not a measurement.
{"formula": "KAgHgCl4", "space_group": "P2_1/m", "property": "Bader charges", "method": {"name": "r²SCAN+rVV10, with Bader's analysis of the density", "program": "our DFT code", "known_error": "In our tests on over 100 crystals, our DFT code's and VASP's mean charges of an element differed by 0.01 e in the median, and by about 0.3 e at most, in perchlorates, where our DFT code's match a calculation with all the electrons."}, "notes": ["Sites are numbered by element in the order of the structure's list, and are given only where an element's atoms differ by 0.05 e or more.", "A Bader charge is not an oxidation state: in a salt it's usually smaller, and in an alloy it also counts how the atoms share the space.", "Our own script averages the atoms' charges, and gives any maximum of the density on a bond between two like atoms of a non-metal or metalloid to those atoms.", "The values leave out spin–orbit coupling.", "The remaining notes are on the crystal's structure and ground state.", "r²SCAN+rVV10 puts Cu's and Ag's filled d levels too high, so such a compound's gap is typically 1 to 2 eV too narrow, and can close."], "structure": {"cell": {"a": 6.765, "b": 6.823, "c": 8.073, "beta": 99.45}, "sites": [["K", "2e", 0.2253, 0.25, 0.053], ["Ag", "2e", 0.3056, 0.25, 0.6408], ["Hg", "2e", 0.8008, 0.25, 0.6046], ["Cl", "2e", 0.4979, 0.25, 0.3958], ["Cl", "2e", 0.6181, 0.25, 0.8825], ["Cl", "4f", 0.0508, -0.0089, 0.7261]], "relaxed_in": "r²SCAN+rVV10", "starting_structure": "a calculated one from the Alexandria database"}, "values": {"mean_charges_e": {"K": 0.87, "Ag": 0.57, "Hg": 0.9, "Cl": -0.59}, "charges_of_unlike_sites_e": {"Cl1": -0.52, "Cl2": -0.67, "Cl3": -0.58}, "mean_basin_volumes_Å3": {"K": 21.4, "Ag": 20.9, "Hg": 21.2, "Cl": 30.1}}, "ground_state": {"method": "r²SCAN+rVV10", "program": "our DFT code", "energy_above_hull_meV_per_atom": 73, "magnetic_order": "none"}, "run_times": {"this_property": ["Our DFT code, r²SCAN+rVV10 single point with Bader charges (14 atoms, 120 k-points): 19 s on 16 vCPUs (Intel Xeon)."]}}